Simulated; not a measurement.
{"formula": "AgAuGa2O4", "space_group": "P-6m2", "property": "electronic permittivity and Born charges", "method": {"name": "HSE06 perturbation theory, with the ions held, on the structure from r²SCAN", "program": "dft", "known_error": "In our tests of HSE06 on 19 crystals without moments, the electronic permittivity was typically 2% from the measured one, and at worst 35% too low."}, "notes": ["The indices and the reflectance, at normal incidence, hold well below the gap and above the vibrations, and the polarisability is by Clausius and Mossotti's relation. A single permittivity is a mean over directions, and the single index and the reflectance follow from the mean electronic permittivity. The principal indices are listed lowest first, and the birefringence is their spread.", "Tensors have x along a and y in the plane of a and b, and a Born tensor is that of the atom at its site's listed position, with a row for each direction of the field. An element's sites are numbered in the structure's order.", "The structure's stability wasn't tested in HSE06.", "The remaining notes are on the crystal's structure and ground state.", "r²SCAN puts Cu's and Ag's filled d levels too high, so such a compound's gap is typically 0.8 to 1.5 eV too narrow, and can close."], "caution": "Some of these results are doubtful; see the notes after them.", "structure": {"cell": {"a": 2.993, "c": 12.372}, "sites": [["Ag", "1a", 0, 0, 0], ["Au", "1d", "1/3", "2/3", 0.5], ["Ga", "2i", "2/3", "1/3", 0.2507], ["O", "2g", 0, 0, 0.1699], ["O", "2h", "1/3", "2/3", 0.3308]], "relaxed_in": "r²SCAN", "starting_structure": "a calculated one from the Open Quantum Materials Database"}, "values": {"electronic_permittivity": 5.89, "refractive_index": 2.43, "principal_refractive_indices": [2.237, 2.518, 2.518], "birefringence": 0.28, "reflectance_below_the_gap": 0.173, "electronic_polarisability_Å3_per_formula_unit": 14.2, "electronic_permittivity_tensor": [[6.34, 0, 0], [0, 6.34, 0], [0, 0, 5.0]], "born_charges_e": [{"site": "Ag", "mean": 1.2, "tensor": [[0.79, 0, 0], [0, 0.79, 0], [0, 0, 2.02]]}, {"site": "Au", "mean": 1.18, "tensor": [[0.73, 0, 0], [0, 0.73, 0], [0, 0, 2.07]]}, {"site": "Ga", "mean": 3.32, "tensor": [[3.48, 0, 0], [0, 3.48, 0], [0, 0, 3.01]]}, {"site": "O1", "mean": -2.25, "tensor": [[-2.13, 0, 0], [0, -2.13, 0], [0, 0, -2.5]]}, {"site": "O2", "mean": -2.26, "tensor": [[-2.1, 0, 0], [0, -2.1, 0], [0, 0, -2.56]]}]}, "ground_state": {"method": "r²SCAN", "program": "dft", "energy_above_hull_meV_per_atom": 4, "magnetic_order": "none"}, "notes_on_the_results": {"notes": ["Where the gap without exact exchange is narrow or closed, as it is here, HSE06's electronic permittivity can be far off.", "Spin–orbit coupling closes the gap in r²SCAN, so these values, which leave it out, may be far off."]}, "run_times": {"this_property": ["HSE06 single point (8 atoms, 72 k-points): 9 s on 16 vCPUs (AMD EPYC).", "HSE06 DFPT permittivity and Born charges with their ground state (8 atoms, 72 k-points, 784-point k-mesh for the field's response in a reduced basis, 1,024-point k-mesh for the sum of the electric susceptibility, 16-point k-mesh for the exact exchange in that response): 7.1 min on 32 vCPUs (AMD EPYC).", "Together these used 3.8 vCPU-hours."]}}